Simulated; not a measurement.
{"step": "Co(tmeda)Cl2* → Co(tmeda)Cl* + Cl*", "covered_by": "Co*, 32 in the cell, or 20.5 a nm²", "abbreviations": {"tmeda": "tetramethylethylenediamine, C6H16N2"}, "face": "CoSi(100)", "about": "Part of a network of reactions for the thermal atomic layer deposition of CoSi on itself. The slab was cut from the crystal at rev-vdW-DF2's lattice (a = 4.419 Å), and is 7.5 Å thick, with its lowest 50% of atoms held and Co and Si outermost. In rev-vdW-DF2 it had the lowest surface energy, by only 1 to 3%, of 29 endings of 6 low-index faces that aren't polar, each in its smallest cell, at chemical potentials midway between those of the film's equilibria with its two neighbouring solids. In rev-vdW-DF2's tests of this slab with Cl, CO and an adatom, a finer k-mesh than the energies' moved an energy of adsorption by up to 0.008 eV (0.5%), a wider cell (where the site was the same) by 0.005 eV (0.3%), and more held layers by 0.01 eV (0.7%), where the percentages are of those energies' mean size. The clean slab has no moment in rev-vdW-DF2, but r²SCAN+rVV10 has a magnetic state that is 20 meV an atom lower, which isn't used.", "method": "Plane-wave PAW DFT in our DFT code. rev-vdW-DF2 made the structures and vibrations, from starts that learned potentials proposed, and r²SCAN+rVV10, optB88-vdW and RPBE are single points on those structures. optB88-vdW is close kin to rev-vdW-DF2, so their agreement shows little. RPBE has no dispersion, so it binds large fragments too weakly, to the slab and to each other. A star marks what is adsorbed. Energies are electronic, with no zero-point energy unless they say so. PET-MAD ran with D3 dispersion. The slab is Co64Si64, with its lowest 64 atoms held, in a cell of 1.56 nm² by 27.5 Å, with a dipole correction. Its k-mesh is 2×2 shifted for structures and 2×2 shifted for energies, which are extrapolated from a Gaussian smearing of 0.2 eV. Each energy had a search for lower electronic states. rev-vdW-DF2's also tested for a magnet, and the other methods have spin only where it found one. In a bond or a structure the slab's atoms are marked (s) and the layer's (l), and z is from the slab's highest atom under the layer alone. Atoms count as bonded within 1.22 times the sum of their covalent radii plus 0.1 Å, and hollows of different stacking aren't told apart. Wavenumbers are with the slab held still, so by the reduced mass the stretch of a bond to one of its atoms is too low, by up to about half where that atom is much the lighter. The layer is held still too, so the stretch of a heavy atom's bond to one of its light atoms can be several times too low. The layer serves as the surface. Its atoms stay near their places in the lowest arrangement found in which all touch the slab, and none of the slab's moves by over about 1.8 Å. Each energy is taken against that layer alone. Whatever the equation names is added to the whole layer. Whether such a layer would form, or last at a process's temperature, isn't tested here. Each reactant and product is at its lowest found, in a cell of its own with the whole layer.", "the_layer_alone_in_rev-vdW-DF2": {"copies_by_their_bonds": {"Co to 1 Co and 1 Si": 16, "Co to 2 Co and 3 Si": 8, "Co to 3 Co and 2 Si": 8}, "contacts_of_bonding_length_between_copies": {"Co–Co": 96}}, "search": "The learned potential PET-MAD began 18 scans and 40 guesses with the bonds half made, and refined the lowest. DFT tried 2 of its lowest paths, and a lower one may exist. Moves between sites are taken to be faster than the step.", "known_errors": ["Against 15 barriers of small molecules on Ru, Rh, Ir and NiAl, derived from measurements (three are those of functionals that match molecular beams, one of them RPBE), the mean absolute error was 0.41 eV (46% of the mean size) in rev-vdW-DF2, 0.50 (55%) in r²SCAN+rVV10, 0.35 (39%) in optB88-vdW and 0.16 (18%) in RPBE. On average rev-vdW-DF2 put the 7 from the gas 0.56 eV (77%) too low, the 5 splittings on the surface 0.29 eV (31%) too low and the 3 recombinations 0.28 eV (22%) too high. In rev-vdW-DF2, 29 differences between them of over 0.2 eV (0.87 on average) were 58% off, and 86% had the right sign. So rev-vdW-DF2 missed our pass mark (0.2 eV and 25%, with differences under 50% off and 85% right in sign). RPBE met it. Trends between faces are barely tested. No measured case had a halogen, a precursor or a large ligand, or was on Mo or a silicide.", "In all 26 whole reactions that were checked against tabulated enthalpies (of metal halides, carbonyls and RuO₄), all four methods put the way from the gaseous precursor to the film too far uphill, by a mean 1.6 to 1.9 eV a molecule (47% to 57% of the mean size). Their spread doesn't show this error, and how it's shared among the steps is unknown.", "That check is of clean faces. Among spectators only two values were checked, water's binding among O on Ru and CO's barrier to burning among O on Rh (with 0.44 of a layer, against the measured 0.5), and the mean absolute error was 0.18 eV (20% of the mean size) in rev-vdW-DF2, 0.33 (37%) in r²SCAN+rVV10, 0.18 (21%) in optB88-vdW and 0.27 (30%) in RPBE. These are too few for a pass.", "A lower arrangement may exist. A fragment that is no step's reactant has seldom had such a start.", "Of 161 random states and tops on covered faces, a search twice as long from another seed found one lower by over 0.1 eV for 29 (18%), by 1.12 eV at most, and only a higher one for 25. It found one for 1 of the 2 that had none.", "In 14 random cases with no spin in the narrower cells, VASP's r²SCAN+rVV10 gave the saddles' heights over their two ends within 0.008 eV of this program's on average (1.0% of their mean size), and 0.04 eV at worst."], "outcome": "On the lowest proposed path DFT found no saddle, and its start relaxed straight to the products. The top is no stationary point: DFT relaxed it with its reacting coordinates held where PET-MAD's path was highest, and with springs on any other bond within the adsorbate that was about to part.", "in_rev-vdW-DF2": {"apart": {"Co(tmeda)Cl2*": "Co to 2 Co; Cl to 2 Co (×2)"}, "along_the_path": {"top": {"eV_against_the_top_on_the_structures_mesh": 0.0, "parting_Co1–Cl27_Å": 2.53, "bonded": "Co to 4 Co; Cl to 2 Co (×2)"}, "after": {"eV_against_the_top_on_the_structures_mesh": -0.1, "parting_Co1–Cl27_Å": 3.5, "bonded": "Co to 5 Co; Cl to 2 Co (×2)"}}, "at_the_top": {"bonds_to_the_slab_Å": {"Co1–Co(l)": [2.48, 2.5, 2.57, 2.63], "Cl26–Co(l)": [2.22, 2.31], "Cl27–Co(l)": [2.24, 2.26]}, "own_bonds_Å": {"C2–N6": 1.48, "N6–C7": 1.48, "N6–C11": 1.48, "C11–C14": 1.52, "Co1–N17": 2.19, "C14–N17": 1.49, "N17–C18": 1.49, "N17–C22": 1.48, "Co1–Cl27": 2.53}, "bader_charge_e": -0.4, "bader_charges_e": {"Co1": 0.58, "C2": 0.29, "N6": -0.94, "C7": 0.3, "C11": 0.31, "C14": 0.3, "N17": -0.94, "C18": 0.29, "C22": 0.28, "Cl26": -0.55, "Cl27": -0.55}, "work_function_eV": {"the_layer_alone": 5.01, "with_it": 3.75}, "moment_of_the_cell_μB": {"the_layer_alone": 54.99, "with_it": 55.91}, "wavenumbers_cm-1": "16 49 58 79 83 93 113 123 137 143 165 190 210 219 229 243 248 256 271 283 299 314 335 377 382 443 447 480 508 570 762 783 908 935 981 987 996 1018 1045 1076 1078 1094 1139 1161 1182 1214 1223 1264 1271 1331 1361 1374 1380 1403 1412 1418 1423 1426 1427 1436 1438 1447 1449 1454 1457 2876 2877 2882 2893 2899 2904 2928 2930 2970 2986 2990 3008 3068 3068 3070 3072", "structure_Å": "Co1 0.00 0.00 3.62; C2 -2.65 1.12 5.20; H3 -3.12 1.53 6.11; H4 -3.03 0.11 5.02; H5 -2.93 1.77 4.35; N6 -1.18 1.13 5.33; C7 -0.81 2.53 5.60; H8 -1.01 3.14 4.70; H9 -1.42 2.92 6.44; H10 0.25 2.64 5.85; C11 -0.77 0.28 6.48; H12 -1.36 -0.65 6.43; H13 -1.02 0.78 7.43; C14 0.72 -0.03 6.45; H15 1.02 -0.53 7.39; H16 1.30 0.89 6.36; N17 1.09 -0.90 5.29; C18 0.75 -2.31 5.60; H19 1.38 -2.66 6.44; H20 0.94 -2.93 4.71; H21 -0.30 -2.41 5.88; C22 2.57 -0.88 5.15; H23 3.05 -1.22 6.09; H24 2.86 -1.59 4.35; H25 2.93 0.12 4.90; Cl26 1.72 2.05 3.92; Cl27 -1.80 -1.75 3.96; Co(l) -0.48 -2.07 2.18; Co(l) -1.20 0.33 1.45; Co(l) 1.08 -0.55 1.29; Co(l) 0.22 2.00 2.18; Co(l) 2.67 1.06 2.18; Co(l) -2.94 -1.10 2.12"}}, "notes": ["Co(tmeda)Cl2* is bound differently on the clean face (Co to 2 Co and 2 Si; N to 1 Co; Cl to 1 Co (×2)), so the two faces' values are of unlike states.", "The two faces' tops are bound in unlike ways, so their difference includes a change of path.", "Where a top lies below the reactants or the products, the barrier is only the rise to the higher of those."], "doubts": ["Some of these results are doubtful; see the notes after them."], "notes_on_the_results": {"doubts": ["Co(tmeda)Cl2* has a moment, but r²SCAN+rVV10 would make the whole slab a magnet. So that method ran without spin, and its energy includes rev-vdW-DF2's change with spin, of -6.86 eV.", "Co(tmeda)Cl2* has a moment in RPBE that differs from rev-vdW-DF2's by over 2 μB, so that energy may include the slab's own magnetism.", "In rev-vdW-DF2 3 of 4 starts of Co(tmeda)Cl2* didn't stay as they were. The lowest of those became Co(tmeda)* + 2 Cl*, 0.79 eV below the given state, which may be short-lived.", "On PET-MAD 21 of 112 starts of Co(tmeda)Cl2* broke up, so it may split as it lands. Its state is only the lowest that stayed whole.", "Co(tmeda)Cl2* on the clean face has a moment, but r²SCAN+rVV10 would make the whole slab a magnet. So that method ran without spin, and its energy includes rev-vdW-DF2's change with spin, of -0.00 eV.", "The top has a moment, but r²SCAN+rVV10 would make the whole slab a magnet. So that method ran without spin, and its energy includes rev-vdW-DF2's change with spin, of -6.74 eV.", "The top has a moment in RPBE that differs from rev-vdW-DF2's by over 2 μB, so that energy may include the slab's own magnetism.", "The layer alone has a moment, but r²SCAN+rVV10 would make the whole slab a magnet. So that method ran without spin, and its energy includes rev-vdW-DF2's change with spin, of -6.51 eV."]}, "run_times": ["a search for a fragment's layers with the learned potential PET-MAD (165 atoms): 9,446 s on 16 vCPUs (AMD EPYC).", "anneals by molecular dynamics, and relaxations with a learned potential, and not DFT (160 atoms): 124 s on one shared H100.", "relaxations with a learned potential, and not DFT (160 atoms): 2 s on one shared H100.", "rev-vdW-DF2 relaxation of a slab in our DFT code, 4 runs (160 atoms): 483 to 549 s each on 16 vCPUs (AMD EPYC).", "rev-vdW-DF2 single point on a slab in our DFT code, with a search for lower electronic states, 6 runs (160 to 187 atoms): 83 to 1,366 s each on 16 vCPUs (AMD EPYC, Intel Xeon).", "a search for a fragment's poses with the learned potential PET-MAD (187 atoms): 3,468 s on 16 vCPUs (AMD EPYC).", "a search for a step's saddles with the learned potential PET-MAD (187 atoms): 3,024 s on 16 vCPUs (AMD EPYC).", "rev-vdW-DF2 search for a saddle and its ends in our DFT code, with the learned potential PET-MAD choosing the steps (187 atoms): 12,678 s on 16 vCPUs (AMD EPYC).", "r²SCAN+rVV10 single point on a slab in our DFT code, with a search for lower electronic states, 2 runs (160 to 187 atoms): 349 to 435 s each on 16 vCPUs (AMD EPYC, Intel Xeon).", "optB88-vdW single point on a slab in our DFT code, with a search for lower electronic states, 2 runs (160 to 187 atoms): 608 to 3,927 s each on 16 vCPUs (AMD EPYC, Intel Xeon).", "RPBE single point on a slab in our DFT code, with a search for lower electronic states, 2 runs (160 to 187 atoms): 1,016 to 3,032 s each on 16 vCPUs (AMD EPYC, Intel Xeon).", "rev-vdW-DF2 force constants of an adsorbate by finite differences in our DFT code, 5 runs (187 atoms): 2,020 to 4,586 s each on 16 vCPUs (AMD EPYC, Intel Xeon)."]}